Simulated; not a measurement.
{"formula": "CuC8H16S4Br", "space_group": "I4", "property": "spin–orbit splittings at the band edges", "method": {"name": "r²SCAN with spin–orbit coupling", "program": "dft", "known_error": "In our tests on 11 semiconductors with no atom heavier than tellurium, r²SCAN's split-off energies were typically 5% under the measured ones (in Carrier and Wei, arXiv:cond-mat/0403409), while its gaps are usually too narrow, and its spin splittings have had only one test against measurement (Sakano et al., arXiv:1205.3005)."}, "notes": ["The bands, and so the gap, were made self-consistent with spin–orbit coupling, with no atom moved.", "Coordinates of k are in the reciprocal axes of the conventional cell.", "The remaining notes are on the crystal's structure and ground state.", "r²SCAN binds monovalent Cu in halides too weakly against divalent Cu and the metal, by 0.3 to 0.5 eV for each Cu atom in our tests against measurement. So it makes the real CuCl, CuBr and CuI unstable, and halides with less Cu too stable.", "r²SCAN+rVV10 puts Cu's and Ag's filled d levels too high, so such a compound's gap is typically 0.6 to 1.1 eV too narrow, and can close."], "structure": {"cell": {"a": 8.629, "c": 8.153}, "sites": [["Cu", "2a", 0, 0, 0.0127], ["C", "8c", 0.118, 0.3185, 0.2223], ["C", "8c", 0.1832, 0.7865, 0.285], ["H", "8c", 0.0864, 0.3935, 0.3248], ["H", "8c", 0.1165, 0.8493, 0.3779], ["H", "8c", 0.1112, 0.6855, 0.6369], ["H", "8c", 0.1793, 0.2708, 0.8377], ["S", "8c", 0.057, 0.7363, 0.1151], ["Br", "2a", 0, 0, 0.7102]], "relaxed_in": "r²SCAN+rVV10", "starting_structure": "a measured one from the Crystallography Open Database"}, "values": {"r²SCAN_gap_without_the_coupling_eV": 2.61, "r²SCAN_gap_with_the_coupling_eV": 2.6, "valence_top_at": "zone-boundary point k = (0.5, 0.5, 0)", "conduction_bottom_at": "near k = (0, 0, 0.42)", "valence_spin_splitting_meV": 0, "valence_spin_splitting_coefficient_α_eV_Å": "under 0.05", "conduction_spin_splitting_meV": 2}, "ground_state": {"method": "r²SCAN+rVV10", "program": "dft", "energy_above_hull_meV_per_atom": 66, "magnetic_order": "none"}, "notes_on_the_results": {"notes": ["Without the coupling, neither edge is a threefold level that lies clear of the other bands, so no split-off energy is given.", "Spins at the valence edge: the band's two branches lie within 1 meV of each other. Near the zone-boundary point k = (0.5, 0.5, 0) they have no splitting that is linear in k, or one with a coefficient under 0.05 eV Å. The fit gives about 0.028, which is too small to be resolved here.", "Spins at the conduction edge: the band's two branches lie 2.4 meV apart. The edge is a valley away from the k-points at which time reversal makes them meet, so it has no linear coefficient."]}, "run_times": {"this_property": ["r²SCAN single point (30 atoms, 3×3×3 k-mesh): 9 s on 4 vCPUs (AMD EPYC).", "r²SCAN single point (30 atoms, 5×5×5 k-mesh): 9 s on 16 vCPUs (AMD EPYC).", "r²SCAN single point with band energies, 2 runs (30 atoms, 3×3×3 k-mesh): 8 s (bands at 46 k-points) and 8 s (bands at 26 k-points) on 16 vCPUs (AMD EPYC).", "r²SCAN single point with band energies (30 atoms, 3×3×3 k-mesh, bands at 15 k-points): 18 s on 4 vCPUs (AMD EPYC).", "r²SCAN+SOC single point with band energies (30 atoms, 3×3×3 k-mesh, with a search for the band edges over many further k-points): 30 s on 16 vCPUs (AMD EPYC).", "Together these used 16 vCPU-minutes."]}}